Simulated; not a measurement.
{"property": "core-level binding energies and their shifts (XPS)", "surface": "α-cristobalite SiO₂(101) with 2.4 OSiMe₃ and 2.4 OH per nm²", "species": "AlHMe2 (hydridodimethylaluminium), adsorbed whole. Its Al is bonded to 1 O of the surface.", "structure_from": "r²SCAN+rVV10 in our DFT code relaxed it, after a search with a learned potential. It's the lowest structure found in which the adsorbate stays whole, and its reactions, which may lead lower, weren't searched for. In that functional it lies at -1.15 eV from the clean slab and the free adsorbate.", "series": ["Core levels after adsorption of compounds of Al on α-cristobalite SiO₂(101) with 2.4 OSiMe₃ and 2.4 OH per nm², changing the ligands", "Core levels after adsorption of AlHMe2 on the metals, nitrides and oxides that meet in selective deposition, changing the surface"], "slab": "The slab was cut from the bulk crystal, with two sheets of tetrahedra. Its lowest layers are held at the bulk's places, and their cut bonds are capped with H. Its top was annealed with the learned potential PET-MAD-S 1.6, and r²SCAN+rVV10 then chose among several forms. SiMe₃ took the place of H in half of the silanols. Here its cell has 64 O, 36 Si, 55 H, 14 C and Al in all, on 1.63 nm², which makes 0.61 of the added species per nm². The groups are crowded, and this is one of several ways to place them.", "definition": "A binding energy is the energy that takes one electron out of that atom's core shell, with the other electrons relaxed and the nuclei held, as in the main line of an X-ray photoelectron spectrum (XPS). It counts from the clean face's vacuum level, with the substrate's own lines held where they are on the clean face, as spectra are aligned in practice. A measured spectrum counts from the sample's Fermi level, and so lies several eV lower, so it's the distances between the lines here, the substrate's included, that compare with one. A shift is this line less the other, so that a positive one is a higher binding energy. Its initial-state part is the change in the depth of the shell's Kohn–Sham level without a hole, and its final-state part is the rest, which is negative where the hole is better screened. Satellites, multiplets and vibrations are left out.", "method": "Plane-wave PAW DFT in VASP 6.6.1, in r²SCAN, HSE06 and PBEsol, all on that one structure, with a cutoff of 450 eV, real-space projectors, Gaussian smearing of 0.05 eV, the Γ point, and the Coulomb kernel cut off across the vacuum. The PAW files are O, Si_GW, H, C and Al_GW. Each energy is the difference of two self-consistent total energies, with and without the hole (ΔSCF). The hole is spherical and has no spin, and the rest of the core is frozen. The runs have no spin. The electron leaves the slab. Our own classical correction turns the thin slab, with a hole in every cell, into a thick solid with one hole. It treats the hole as a charge in a layered dielectric (after Komsa and Pasquarello, Phys. Rev. Lett. 110, 095505, 2013), whose permittivity is the slab's own answer to a field in r²SCAN. With a hole the bands' fillings are held, with few or no empty bands, so VASP's warnings of too few bands and of their order are expected. The energy is minimised until a step gains under 3 meV, or for at most 16 steps (twice, if those still gain over 30), in PBEsol from the ground state's orbitals, and then in each other functional from the last one's. That aims at the state which grows out of the ground state, though where the hole pulls an empty level down, electrons can drift into it. Charges are Bader's, from critic2, and count the hole's own. They're only a rough guide to a shift, since a hole makes its atom's basin swell, and the border between two atoms of one element moves easily. So a species' gain of Bader electrons overstates what the hole draws from the slab, most of all where its atom is bonded to the surface. A bond here is a distance within about 0.4 Å of the sum of two covalent radii.", "scale": "The calculation gives only differences, so each functional is made to match one measured line of each element, which no shift depends on: Al 2p3/2 at 72.7 eV from the Fermi level in aluminium (as given by Preobrajenski et al., 2021), with HSE06 made to match r²SCAN on AlCl3 gas instead; C 1s at 290.84 eV in CH4 gas (as given by Wang and Chong, 2025); O 1s at 539.9 eV in H2O gas (as given by Ozaki et al., 2016); Si 2p3/2 at 107.1 eV in SiH4 gas (our estimate from the 107.3 eV that Ozaki et al., 2016 give for Si 2p, which we take for the doublet's centre). ", "known_errors": "Our lab check was on OH, water and small molecules on oxides, half of them on TiO₂. r²SCAN missed 14 measured shifts between two lines of one element in one sample by 0.30 eV on average, or 11% of their mean size (HSE06 by 0.31 eV and PBEsol by 0.29 eV), and by 1.1 at most, and had the right sign in 14 of the 14 of 0.2 eV or more. It missed 4 distances between lines of unlike elements by 0.34 eV on average, or 0.16% (HSE06 by 0.26 eV and PBEsol by 0.53 eV), and by 0.5 at most. That met our own marks. It had no case like this one, with such a species on this sort of substrate, so these values' errors may be larger. The scale of Al is set in a metallic crystal, and carries over to other materials less well. On such scales r²SCAN's binding energies of gases were off from measurements by -0.1 to +0.1 eV for Sn, -1.2 to -0.3 eV for Ti, -1.1 to -0.3 eV for Cr, +0.3 to +0.4 eV for Fe and +0.2 to +0.9 eV for Co (at most 0.3%), and no other element was tested. A distance between such a line and another element's has that error too, and shifts between like compounds should be surer. On the molecules by which we chose the PAW files, r²SCAN's shifts differed on average from those of all-electron PySCF, whose whole core relaxes, by 0.15 eV for Al (6%; 6 molecules; 0.09 eV in the final-state part alone), 0.05 eV for C (1%; 10 molecules; 0.03 eV in the final-state part alone), 0.03 eV for O (2%; 8 molecules; 0.05 eV in the final-state part alone) and 0.18 eV for Si (7%; 6 molecules; 0.11 eV in the final-state part alone). In tests on a few insulators and semiconductors, a line moved by 0.03 eV on average and 0.16 at most with the holes twice as far apart, at the same coverage (21 holes, in PBEsol); by 0.03 eV on average and 0.10 at most with a thicker slab (9 holes, in PBEsol); by 0.01 eV on average and 0.08 at most with a finer k-mesh (15 holes, in PBEsol); by 0.03 eV on average and 0.13 at most with a cutoff of 600 eV and exact projectors (9 holes, in r²SCAN). Between our thin slabs of one compound, the distance of the substrate's own lines from each other varies by up to about 0.4 eV (0.7 in SrTiO₃). No shift of a surface species from a free molecule was checked against measurements, and such a one also has the error of the face's vacuum level. The lines are for this coverage, and include the field of the species in the other cells. In three PBEsol tests outside metals, a quarter of the coverage moved a line by 0.14 to 0.37 eV, or 14 to 27% of the species' change to the vacuum level. A line also depends on its structure: bonds 0.02 Å shorter moved one molecule's Hf 4f by 0.22 eV.", "substrate": {"about": "Its own lines are of a hole on one atom near the clean slab's middle, which is only 7 Å under its outermost atoms, moved by their initial-state shifts to the mean of that element's atoms there.", "binding_energy_eV": {"Si 2p3/2": {"r²SCAN": 107.84, "HSE06": 107.87, "PBEsol": 107.58}, "O 1s": {"r²SCAN": 537.27, "HSE06": 537.23, "PBEsol": 537.22}}, "electronic_permittivity_in_the_slab's_middle_in_r²SCAN": 2.2, "change_of_the_vacuum_level_from_the_clean_face's_in_r²SCAN_eV": 0.27}, "lines": [{"line": "Al 2p3/2", "atom": "Al1", "which_is": "Al in AlHMe2, bonded to H and 2 C, and to O of the surface", "atoms_like_it_with_itself": 1, "bond_lengths_ang": {"H": [1.61], "C": [1.97, 1.98], "surface O": [1.99]}, "height_over_the_clean_face's_outermost_heavy_atom_ang": -1.8, "binding_energy_eV": {"r²SCAN": 77.53, "HSE06": 77.46, "PBEsol": 77.43}, "shifts": [{"from": "free AlHMe2's Al bonded to H and 2 C", "eV": {"r²SCAN": -2.27, "HSE06": -2.3, "PBEsol": -2.35}, "initial-state_part_in_r²SCAN_eV": -1.08, "final-state_part_in_r²SCAN_eV": -1.19}], "in_r²SCAN": {"bader_charge_without_and_with_the_hole_e": [2.27, 2.33], "species'_gain_of_bader_electrons_with_the_hole": 0.17, "correction_for_the_hole's_images_already_included_eV": 2.14}}, {"line": "C 1s", "atom": "C2", "which_is": "C in AlHMe2, bonded to 3 H and Al", "atoms_like_it_with_itself": 2, "bond_lengths_ang": {"H": [1.09, 1.09, 1.1], "Al": [1.97]}, "height_over_the_clean_face's_outermost_heavy_atom_ang": -0.7, "binding_energy_eV": {"r²SCAN": 287.83, "HSE06": 287.84, "PBEsol": 287.89}, "shifts": [{"from": "free AlHMe2's C bonded to 3 H and Al", "eV": {"r²SCAN": -1.83, "HSE06": -1.84, "PBEsol": -1.86}, "initial-state_part_in_r²SCAN_eV": -0.89, "final-state_part_in_r²SCAN_eV": -0.94}], "in_r²SCAN": {"bader_charge_without_and_with_the_hole_e": [-0.7, -1.37], "species'_gain_of_bader_electrons_with_the_hole": 0.09, "range_of_the_like_atoms'_initial-state_shifts_from_this_one_eV": [0.0, 0.23], "correction_for_the_hole's_images_already_included_eV": 2.21}}, {"line": "O 1s", "atom": "O3", "which_is": "surface O bonded to H and Si, and to Al of the species", "atoms_like_it_with_itself": 1, "bond_lengths_ang": {"H": [0.97], "Si": [1.68], "species Al": [1.99]}, "height_over_the_clean_face's_outermost_heavy_atom_ang": -3.4, "binding_energy_eV": {"r²SCAN": 539.01, "HSE06": 538.96, "PBEsol": 538.87}, "shifts": [{"from": "the substrate's own line", "eV": {"r²SCAN": 1.75, "HSE06": 1.73, "PBEsol": 1.64}, "initial-state_part_in_r²SCAN_eV": 1.52, "final-state_part_in_r²SCAN_eV": 0.23}], "in_r²SCAN": {"bader_charge_without_and_with_the_hole_e": [-1.53, null], "correction_for_the_hole's_images_already_included_eV": 2.08}}], "agreement_of_the_functionals": {"shifts_whose_sign_they_agree_on": 3, "shifts_whose_sign_they_disagree_on": 0, "their_mean_span": "0.07 eV, or 4% of the shifts' mean size"}, "clean_face's_top_atoms'_binding_energies_in_r²SCAN_eV": ["C bonded to 3 H and Si, 0.0 Å deep: 289.00", "O bonded to H and Si, 3.3 Å deep: 537.76", "O bonded to 2 Si, 2.7 Å deep: 536.72", "C bonded to 3 H and Si, 0.8 Å deep: 288.84", "C bonded to 3 H and Si, 1.9 Å deep: 288.60"], "structure": {"about": "In Å, with z along the outward normal. The atoms with lines are numbered, and the rest of the species and the slab's nearest atoms follow.", "cell_ang": [[12.857, 0.0, 0.0], [-2.052, 12.692, 0.0], [0.0, 0.0, 23.0]], "atoms": ["Al1 0.00 0.00 0.00", "C2 -0.87 1.33 1.16", "O3 0.38 1.16 -1.56", "H -0.98 -1.04 -0.74", "C 1.79 -0.76 0.36", "H 1.83 -1.77 -0.07", "H 2.05 -0.86 1.42", "H 2.57 -0.14 -0.10", "H -1.01 0.95 2.18", "H -0.31 2.26 1.26", "H -1.87 1.59 0.79", "H 0.07 2.08 -1.48", "Si 0.49 0.52 -3.11", "H 3.60 -1.56 -1.11", "H 1.92 2.02 0.99", "H -2.60 -1.03 0.93", "H 2.44 -4.03 0.63", "H -0.75 -2.60 1.17", "H -0.54 4.71 1.72", "O 1.28 -0.86 -2.92", "H 4.18 0.55 1.95", "H -4.18 1.36 -0.45", "O 1.31 1.55 -4.02", "H -3.40 -0.28 2.30", "O -0.98 0.27 -3.70", "O 4.29 1.78 -0.90", "C 2.44 2.97 0.86", "H 1.97 3.51 0.04", "O 4.33 -2.04 -1.51", "H 2.30 3.54 1.78", "H 2.72 -4.45 -1.05", "C 2.24 -4.79 -0.13", "O -3.33 -0.16 -2.58", "H 1.17 -4.81 -0.31", "H 0.36 -3.86 1.72"]}, "run_times": ["the ground state of a slab in VASP, in PBEsol and then r²SCAN and then HSE06, with its answer to a field (170 atoms): 2,125 s on 16 vCPUs (AMD EPYC).", "a core hole of a slab in VASP, in PBEsol and then r²SCAN and then HSE06, 3 runs (170 atoms): 804 to 1,891 s each on 16 vCPUs (AMD EPYC, Intel Xeon)."]}